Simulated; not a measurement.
{"formula": "LaMn4As12", "space_group": "Im-3", "property": "orbital make-up of the electronic states", "method": {"name": "r²SCAN, with Löwdin's projections of the states", "program": "our DFT code", "known_error": "In our tests on 61 crystals, our DFT code and VASP agreed within 0.05 eV on a centre and 1 point on a share nine times in ten, but another choice of orbitals often changes a share by 10 to 60% of itself, and typically moves a centre by 0.1 eV, or by 0.3 for an early metal's d and 0.7 for a metal's p."}, "notes": ["Our DFT code projects the states on free atoms' orbitals, made orthogonal by Löwdin's method, and our own script averages over energy, so counts and shares are approximate.", "A shell's centre is the mean energy of the middle 80% of its filled states, over all its element's atoms, and its marks are the means around their 10% and 90% points. Its count includes its share of the bonds, so a formally empty shell has one too.", "Energies are from the Fermi level, and states are counted down to −12 eV, or −17 for La 5d, As 4s and As 4p. A shell may have gaps between its marks, so its centre is a mean and needn't be a level. Weight in a distant band can pull a mark far out, and the centre too.", "Densities of states are of both spins, and are converged to about 5%, except beside narrow peaks and in dips. Those at the Fermi level are averaged over about 0.1 eV, so beside a steep edge they take in its tail.", "The rest of the states lies in shells that aren't named, such as most elements' outer s, or in no orbital, as between the atoms. Most metals' empty p shells aren't projected on, so their neighbours' counts and shares take in part of that weight.", "The d shell of La is wide enough to take in part of the neighbours' states, so its weight in the filled states and at the Fermi level can be too high.", "The f shell of La is empty in the free atom, so its count is mixed in from other states, and its weight in the filled states and at the Fermi level depends much on the projection.", "The remaining notes are on the crystal's structure and ground state.", "r²SCAN can give a metal moments that are too large, or that the real one lacks, and can choose the wrong order."], "caution": "The crystal's structure or ground state is in some doubt; see the notes after the results.", "structure": {"cell": {"a": 8.672}, "sites": [["La", "2a", 0, 0, 0], ["Mn", "8c", 0.25, 0.25, 0.25], ["As", "24g", 0, 0.1431, 0.3447]], "relaxed_in": "r²SCAN", "starting_structure": "a calculated one from the Alexandria database"}, "values": {"filled_shells": {"La 5d": {"electrons_per_atom": 2.2, "centre_eV": null, "lower_mark_eV": null, "upper_mark_eV": -0.4}, "La 4f": {"electrons_per_atom": 0.2, "centre_eV": -2.04, "lower_mark_eV": -6.1, "upper_mark_eV": -0.3}, "Mn 3d": {"electrons_per_atom": 5.6, "centre_eV": -3.17, "lower_mark_eV": -4.8, "upper_mark_eV": -1.2}, "As 4s": {"electrons_per_atom": 1.7, "centre_eV": -11.29, "lower_mark_eV": -13.7, "upper_mark_eV": -6.3}, "As 4p": {"electrons_per_atom": 3.5, "centre_eV": -3.73, "lower_mark_eV": -7.6, "upper_mark_eV": -1.4}}, "states_at_the_fermi_level_per_eV_per_atom": 0.4, "mean_states_per_eV_per_atom_in_ranges_from_the_fermi_level": {"−1.5 to 0 eV": 0.3, "−0.3 to 0 eV": 0.31, "0 to 0.3 eV": 0.56, "0 to 1.5 eV": 0.68}, "shares_at_the_fermi_level_percent": {"As 4p": 42, "Mn 3d": 39, "As 4s": 7, "La 5d": 6, "La 4f": 2, "the rest": 5}, "states_at_the_fermi_level_per_eV_per_atom_of_its_element": {"La 5d": 0.42, "La 4f": 0.12, "Mn 3d": 0.66, "As 4s": 0.039, "As 4p": 0.24}}, "ground_state": {"method": "r²SCAN", "program": "our DFT code", "energy_above_hull_meV_per_atom": 85, "magnetic_order": "antiferromagnetic"}, "notes_on_the_results": {"notes": ["Part of La 5d lies far down, among the s bands, which pull its lower mark down to −11.4 eV, and can pull its centre too, which comes out at −3.78 eV, so neither is given as a value.", "Within 1.5 eV of the Fermi level the density of states, per eV and atom and averaged over about 0.1 eV, is highest (0.81) at +0.85 eV. Within 1.5 eV of the Fermi level it is lowest (0.060) at −1.20 eV.", "The remaining notes are on the crystal's structure and ground state.", "In its magnetic order, a distortion strains the crystal by up to 0.6% and shifts atoms by up to 0.02 Å, which is averaged out in the structure that is given."]}, "run_times": {"this_property": ["Our DFT code, r²SCAN single point with density of states (34 atoms, 4×4×4 k-mesh, 8×8×8 k-mesh for the density of states, spin-polarised): 5.3 min on 16 vCPUs (Intel Xeon)."]}}